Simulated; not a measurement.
{"material": "amorphous Sc₀.₈Al₀.₂O₁.₅ on Ge", "family": "amorphous insulators on silicon, germanium and other cubic channels", "design": {"channel": "Ge", "host": "Sc", "guest": "Al", "share": 0.2, "nitrogen": 0}, "what": "one periodic stack of amorphous Sc₀.₈Al₀.₂O₁.₅ and Ge(001), with two interfaces", "formula": "Al11Sc43Ge88O97", "method": "A stack is periodic, with two abrupt interfaces on Ge(001), and has no native oxide, interlayer, hydrogen or fixed charge. The insulator has just enough extra anions to take the electrons of the faces' cut bonds. The insulator was melted and quenched between the faces by the learned potential PET-MAD, with every mass set to 25 u, under restraints that keep the channel whole, its back bonds free of anions, the anions apart and the film unpolarised. Then r²SCAN relaxed it for up to about eight steps at one k-point, with the channel's inner planes held, and lined up the two sides by the potentials at their atoms. The insulator's edges are medians over 6 cells of the glass alone, which PET-MAD quenched and r²SCAN relaxed. They are from PBE0 with 1/ε∞ of exact exchange, in one snapshot of PET-MAD's zero-point and 300 K vibrations. The channel's edges are HSE06's at r²SCAN's lattice, with the valence edge raised as spin–orbit coupling raises r²SCAN's. The code is our DFT code, but for the channel's lattice and spin–orbit shift and the glass's ε∞, which are VASP's.", "check_against_measurements": {"summary": "This method failed its check, against internal photoemission from one group on 12 channels and photoemission from seven groups on silicon. Between channels, a change in the insulator's conduction edge over the channel's valence edge was 0.68 eV off (root mean square), where 0.5 was allowed and predicting no change gives 0.70. A change of insulator was 0.69 eV off for electrons, against 0.64, and 0.87 for holes, against 0.92. Without silica, both were about twice as far off as predicting no change. Against internal photoemission, the conduction edges of insulators other than silica lay 0.5 eV too low on silicon, on average, and 0.5 eV too high on germanium. Barriers for holes were 0.7 eV too high on average, and Al₂O₃'s and HfO₂'s on silicon 0.9 to 2.3 eV too high. Nine of the alloy channels weren't compared, SiGe among them. The channel's gap, which the barrier for electrons subtracts, is unchecked, as are the density, the permittivity and the bonds.", "properties": {}}, "caveats": ["The potential feels no long-range field, and it sets where the ions near the interface end up, and so the interface's dipole. Melting eight pairs again in r²SCAN moved their mean barriers by up to 0.7 eV, and the standard errors leave that out.", "A stack has a gap if r²SCAN gives it over 0.3 eV at its one k-point. The others are averaged in, and the mean is unsound if they are the majority.", "By our own rule, a cell is partly crystallised if its cations' strongest Bragg peak is over half a perfect crystal's. Glassy ones have 0.15 to 0.4 of it, and some lie between.", "The hybrid's gaps of these glasses can miss those of real films by about 2 eV either way. Silica's is 9.9 eV against a measured 8.9 (Afanas'ev and Stesmans, 2000)."], "this_stack": {"electron_barrier_ev": 2.541, "hole_barrier_ev": 2.878, "r2scan_gap_at_one_k_point_ev": 0.559}, "mean_of_all_stacks": {"electron_barrier_ev": 2.774, "hole_barrier_ev": 2.645, "percent_with_a_gap": 90.0}, "partly_crystallised": false, "strongest_bragg_peak_of_the_cations": 0.202, "mean_atom_of_the_channel_faces": {"bonds_to_insulator_anions": 2.125, "bonds_to_insulator_cations": 0.0, "bonds_along_the_face": 0.0, "share_with_under_four_bonds": 0.0}, "largest_force_left_ev_angstrom": 0.068, "quench_ps": 14.1, "structure_from_learned_potential": {"lattice_angstrom": [[11.361, 0.0, 0.0], [0.0, 11.361, 0.0], [0.0, 0.0, 31.541]], "sites_fractional": [["Ge", 0.037, 0.0521, 0.4575], ["Ge", 0.2479, 0.2508, 0.4384], ["Ge", 0.0477, 0.5, 0.4713], ["Ge", 0.2316, 0.7252, 0.4472], ["Ge", 0.5192, 0.0348, 0.4512], ["Ge", 0.7296, 0.2416, 0.4464], ["Ge", 0.4561, 0.4617, 0.4545], ["Ge", 0.7685, 0.7543, 0.4549], ["Ge", 0.1126, 0.385, 0.4045], ["Ge", 0.3824, 0.1246, 0.4003], ["Ge", 0.1147, 0.8794, 0.4104], ["Ge", 0.3755, 0.6196, 0.4054], ["Ge", 0.6118, 0.3758, 0.4042], ["Ge", 0.8808, 0.13, 0.4081], ["Ge", 0.6305, 0.8781, 0.4115], ["Ge", 0.89, 0.6136, 0.412], ["Ge", 0.9975, 0.2519, 0.3602], ["Ge", 0.2467, 0.9944, 0.3619], ["Ge", 0.9952, 0.7491, 0.3628], ["Ge", 0.2486, 0.5001, 0.36], ["Ge", 0.5008, 0.2518, 0.3571], ["Ge", 0.7535, 0.0002, 0.3631], ["Ge", 0.5053, 0.7521, 0.3634], ["Ge", 0.7511, 0.5049, 0.3636], ["Ge", 0.125, 0.125, 0.3152], ["Ge", 0.375, 0.375, 0.3152], ["Ge", 0.125, 0.625, 0.3152], ["Ge", 0.375, 0.875, 0.3152], ["Ge", 0.625, 0.125, 0.3152], ["Ge", 0.875, 0.375, 0.3152], ["Ge", 0.625, 0.625, 0.3152], ["Ge", 0.875, 0.875, 0.3152], ["Ge", 0.0, 0.0, 0.2701], ["Ge", 0.25, 0.25, 0.2701], ["Ge", 0.0, 0.5, 0.2701], ["Ge", 0.25, 0.75, 0.2701], ["Ge", 0.5, 0.0, 0.2701], ["Ge", 0.75, 0.25, 0.2701], ["Ge", 0.5, 0.5, 0.2701], ["Ge", 0.75, 0.75, 0.2701], ["Ge", 0.125, 0.375, 0.2251], ["Ge", 0.375, 0.125, 0.2251], ["Ge", 0.125, 0.875, 0.2251], ["Ge", 0.375, 0.625, 0.2251], ["Ge", 0.625, 0.375, 0.2251], ["Ge", 0.875, 0.125, 0.2251], ["Ge", 0.625, 0.875, 0.2251], ["Ge", 0.875, 0.625, 0.2251], ["Ge", 0.0, 0.25, 0.1801], ["Ge", 0.25, 0.0, 0.1801], ["Ge", 0.0, 0.75, 0.1801], ["Ge", 0.25, 0.5, 0.1801], ["Ge", 0.5, 0.25, 0.1801], ["Ge", 0.75, 0.0, 0.1801], ["Ge", 0.5, 0.75, 0.1801], ["Ge", 0.75, 0.5, 0.1801], ["Ge", 0.125, 0.125, 0.1351], ["Ge", 0.375, 0.375, 0.1351], ["Ge", 0.125, 0.625, 0.1351], ["Ge", 0.375, 0.875, 0.1351], ["Ge", 0.625, 0.125, 0.1351], ["Ge", 0.875, 0.375, 0.1351], ["Ge", 0.625, 0.625, 0.1351], ["Ge", 0.875, 0.875, 0.1351], ["Ge", 0.0053, 0.9938, 0.09], ["Ge", 0.2499, 0.2566, 0.0894], ["Ge", 0.996, 0.5031, 0.0851], ["Ge", 0.2497, 0.7539, 0.091], ["Ge", 0.5021, 0.9957, 0.0883], ["Ge", 0.7467, 0.2555, 0.0906], ["Ge", 0.502, 0.4969, 0.0909], ["Ge", 0.7558, 0.7475, 0.0851], ["Ge", 0.1321, 0.3836, 0.0403], ["Ge", 0.3799, 0.1322, 0.0473], ["Ge", 0.1355, 0.8769, 0.0431], ["Ge", 0.3741, 0.6256, 0.0499], ["Ge", 0.6426, 0.3979, 0.0444], ["Ge", 0.8786, 0.1252, 0.0503], ["Ge", 0.6269, 0.871, 0.039], ["Ge", 0.8749, 0.6245, 0.0325], ["Ge", 0.02, 0.2275, 0.005], ["Ge", 0.2418, 0.0309, 0.001], ["Ge", 0.0343, 0.7455, 0.9925], ["Ge", 0.2451, 0.5342, 0.9968], ["Ge", 0.5244, 0.2472, 0.0073], ["Ge", 0.7443, 0.0266, 0.9998], ["Ge", 0.5061, 0.7219, 0.9999], ["Ge", 0.7268, 0.5346, 0.9759], ["O", 0.2006, 0.613, 0.8744], ["O", 0.2778, 0.8093, 0.7991], ["Sc", 0.4362, 0.7969, 0.7647], ["O", 0.0848, 0.394, 0.8928], ["Sc", 0.8467, 0.0498, 0.7948], ["O", 0.7373, 0.7044, 0.8332], ["O", 0.7103, 0.4991, 0.751], ["Sc", 0.6468, 0.3637, 0.5326], ["O", 0.5617, 0.2889, 0.6608], ["O", 0.0645, 0.1277, 0.8944], ["O", 0.5783, 0.5977, 0.9753], ["O", 0.7457, 0.3131, 0.5894], ["Sc", 0.3734, 0.9595, 0.6318], ["O", 0.9512, 0.0177, 0.6716], ["O", 0.5383, 0.5812, 0.6902], ["O", 0.168, 0.2304, 0.822], ["O", 0.6336, 0.1904, 0.8923], ["O", 0.5202, 0.0476, 0.5974], ["Sc", 0.1478, 0.089, 0.5575], ["O", 0.1579, 0.9721, 0.8284], ["Sc", 0.6335, 0.4295, 0.6979], ["Sc", 0.2992, 0.603, 0.5976], ["O", 0.3294, 0.6409, 0.6583], ["O", 0.609, 0.8175, 0.7413], ["O", 0.9629, 0.4564, 0.7417], ["O", 0.0406, 0.4237, 0.6363], ["Sc", 0.4893, 0.4394, 0.9217], ["Al", 0.1751, 0.1062, 0.855], ["O", 0.7443, 0.0411, 0.7424], ["Sc", 0.7721, 0.5686, 0.8697], ["O", 0.1516, 0.648, 0.9727], ["Sc", 0.3767, 0.5155, 0.7076], ["O", 0.791, 0.9797, 0.5856], ["O", 0.0946, 0.807, 0.7271], ["O", 0.7258, 0.0819, 0.6588], ["O", 0.3962, 0.3307, 0.8793], ["O", 0.1031, 0.4923, 0.8169], ["Al", 0.1184, 0.8796, 0.7798], ["O", 0.5325, 0.9899, 0.9116], ["Sc", 0.3776, 0.8754, 0.533], ["Al", 0.9987, 0.2696, 0.9036], ["O", 0.4696, 0.589, 0.5898], ["O", 0.8625, 0.8192, 0.4946], ["O", 0.4397, 0.0236, 0.4995], ["Al", 0.3176, 0.9313, 0.8349], ["O", 0.837, 0.4386, 0.8226], ["Sc", 0.9623, 0.9824, 0.9176], ["O", 0.9412, 0.2685, 0.9579], ["O", 0.3209, 0.0141, 0.9535], ["Sc", 0.5689, 0.6387, 0.5415], ["O", 0.6779, 0.3962, 0.9508], ["O", 0.2961, 0.643, 0.7424], ["O", 0.3385, 0.5157, 0.9524], ["Sc", 0.5856, 0.0916, 0.7782], ["Al", 0.8304, 0.9795, 0.6397], ["O", 0.6942, 0.668, 0.4936], ["Sc", 0.3262, 0.6694, 0.9103], ["O", 0.1652, 0.1437, 0.4684], ["O", 0.5134, 0.6556, 0.7937], ["Sc", 0.923, 0.4785, 0.6808], ["Sc", 0.1476, 0.1844, 0.7575], ["Sc", 0.6891, 0.0119, 0.8857], ["O", 0.1714, 0.5976, 0.4719], ["O", 0.7935, 0.5969, 0.9315], ["O", 0.5282, 0.8664, 0.6469], ["Sc", 0.8567, 0.1506, 0.7045], ["O", 0.3045, 0.7896, 0.4893], ["O", 0.6626, 0.7189, 0.6023], ["O", 0.344, 0.8404, 0.8818], ["O", 0.8917, 0.5489, 0.5921], ["O", 0.3252, 0.0773, 0.8678], ["O", 0.6512, 0.1552, 0.9885], ["Sc", 0.6299, 0.198, 0.6157], ["O", 0.1227, 0.1489, 0.6154], ["Sc", 0.4467, 0.1679, 0.9037], ["Sc", 0.7545, 0.2426, 0.9397], ["O", 0.8896, 0.7696, 0.5795], ["Sc", 0.4234, 0.137, 0.5493], ["Sc", 0.0562, 0.5108, 0.573], ["Al", 0.2443, 0.3648, 0.527], ["Sc", 0.4901, 0.514, 0.827], ["Al", 0.1636, 0.8138, 0.5964], ["O", 0.3176, 0.7876, 0.5854], ["O", 0.2366, 0.4515, 0.5734], ["O", 0.1939, 0.8823, 0.6466], ["Al", 0.0675, 0.5376, 0.8706], ["O", 0.092, 0.2122, 0.6972], ["O", 0.6975, 0.5209, 0.5568], ["O", 0.1144, 0.1143, 0.9839], ["O", 0.2676, 0.2218, 0.5441], ["O", 0.535, 0.2605, 0.5618], ["O", 0.8593, 0.7053, 0.7653], ["O", 0.1258, 0.6628, 0.5929], ["Al", 0.4068, 0.9111, 0.9256], ["O", 0.4521, 0.5819, 0.884], ["O", 0.4602, 0.276, 0.9569], ["O", 0.6259, 0.4472, 0.8654], ["O", 0.6243, 0.1405, 0.4698], ["O", 0.8055, 0.3183, 0.6999], ["O", 0.3297, 0.4807, 0.8088], ["O", 0.3166, 0.0827, 0.6727], ["Al", 0.7692, 0.4587, 0.6014], ["Sc", 0.9018, 0.7867, 0.8273], ["O", 0.5102, 0.0681, 0.7205], ["Sc", 0.9583, 0.5614, 0.7906], ["O", 0.7889, 0.849, 0.6682], ["O", 0.8534, 0.2547, 0.8846], ["O", 0.8701, 0.9361, 0.868], ["Sc", 0.2243, 0.6354, 0.8039], ["O", 0.3055, 0.0104, 0.5718], ["O", 0.4819, 0.3871, 0.7315], ["Sc", 0.6249, 0.895, 0.5896], ["Sc", 0.5182, 0.6818, 0.6412], ["Sc", 0.6301, 0.9444, 0.698], ["O", 0.3609, 0.8756, 0.7134], ["O", 0.969, 0.5699, 0.5138], ["O", 0.3001, 0.3724, 0.6763], ["Sc", 0.9241, 0.8006, 0.7177], ["O", 0.331, 0.3568, 0.476], ["O", 0.3228, 0.1844, 0.7492], ["O", 0.8021, 0.0406, 0.9446], ["O", 0.4214, 0.7813, 0.9573], ["O", 0.942, 0.6229, 0.8617], ["O", 0.082, 0.9179, 0.569], ["O", 0.0979, 0.3953, 0.5121], ["O", 0.9265, 0.1859, 0.7654], ["O", 0.6841, 0.0208, 0.8247], ["O", 0.0655, 0.7286, 0.8043], ["O", 0.7681, 0.3233, 0.4907], ["O", 0.5406, 0.8207, 0.5417], ["Sc", 0.1288, 0.0469, 0.67], ["Sc", 0.7169, 0.3078, 0.8472], ["O", 0.1774, 0.0124, 0.7439], ["O", 0.7526, 0.513, 0.6531], ["O", 0.9361, 0.6576, 0.68], ["Al", 0.3463, 0.03, 0.7325], ["Sc", 0.835, 0.6501, 0.5371], ["Sc", 0.8245, 0.6938, 0.6316], ["Sc", 0.159, 0.3042, 0.6474], ["Sc", 0.2382, 0.7605, 0.696], ["Sc", 0.419, 0.2507, 0.6987], ["O", 0.5144, 0.4869, 0.5052], ["O", 0.0042, 0.8439, 0.9505], ["O", 0.6824, 0.2444, 0.7908], ["O", 0.9978, 0.0532, 0.5117], ["Sc", 0.9174, 0.9144, 0.5445], ["O", 0.9527, 0.9185, 0.7812], ["Sc", 0.6805, 0.6697, 0.7701], ["Sc", 0.2404, 0.3764, 0.8456], ["Sc", 0.8219, 0.3562, 0.7632], ["O", 0.4247, 0.9752, 0.792]]}, "structure_after_r2scan": {"lattice_angstrom": [[11.361, 0.0, 0.0], [0.0, 11.361, 0.0], [0.0, 0.0, 31.541]], "sites_fractional": [["Ge", 0.0364, 0.0447, 0.4561], ["Ge", 0.2485, 0.2448, 0.4357], ["Ge", 0.0508, 0.4991, 0.4696], ["Ge", 0.2332, 0.7223, 0.4441], ["Ge", 0.5184, 0.0294, 0.4513], ["Ge", 0.7285, 0.237, 0.4456], ["Ge", 0.4537, 0.454, 0.4539], ["Ge", 0.7643, 0.7459, 0.4543], ["Ge", 0.115, 0.3821, 0.4042], ["Ge", 0.3844, 0.1191, 0.3999], ["Ge", 0.1137, 0.8747, 0.4096], ["Ge", 0.3741, 0.613, 0.4042], ["Ge", 0.6115, 0.3713, 0.4042], ["Ge", 0.8807, 0.1274, 0.4081], ["Ge", 0.6285, 0.8732, 0.4121], ["Ge", 0.8893, 0.6099, 0.4126], ["Ge", 0.9969, 0.2508, 0.3598], ["Ge", 0.2451, 0.9925, 0.3612], ["Ge", 0.9924, 0.7463, 0.3623], ["Ge", 0.2473, 0.4969, 0.3586], ["Ge", 0.4997, 0.2496, 0.3566], ["Ge", 0.7516, 0.9978, 0.363], ["Ge", 0.5039, 0.7489, 0.3628], ["Ge", 0.7504, 0.5039, 0.3632], ["Ge", 0.125, 0.125, 0.3152], ["Ge", 0.375, 0.375, 0.3152], ["Ge", 0.125, 0.625, 0.3152], ["Ge", 0.375, 0.875, 0.3152], ["Ge", 0.625, 0.125, 0.3152], ["Ge", 0.875, 0.375, 0.3152], ["Ge", 0.625, 0.625, 0.3152], ["Ge", 0.875, 0.875, 0.3152], ["Ge", 0.0, 0.0, 0.2701], ["Ge", 0.25, 0.25, 0.2701], ["Ge", 0.0, 0.5, 0.2701], ["Ge", 0.25, 0.75, 0.2701], ["Ge", 0.5, 0.0, 0.2701], ["Ge", 0.75, 0.25, 0.2701], ["Ge", 0.5, 0.5, 0.2701], ["Ge", 0.75, 0.75, 0.2701], ["Ge", 0.125, 0.375, 0.2251], ["Ge", 0.375, 0.125, 0.2251], ["Ge", 0.125, 0.875, 0.2251], ["Ge", 0.375, 0.625, 0.2251], ["Ge", 0.625, 0.375, 0.2251], ["Ge", 0.875, 0.125, 0.2251], ["Ge", 0.625, 0.875, 0.2251], ["Ge", 0.875, 0.625, 0.2251], ["Ge", 0.0, 0.25, 0.1801], ["Ge", 0.25, 0.0, 0.1801], ["Ge", 0.0, 0.75, 0.1801], ["Ge", 0.25, 0.5, 0.1801], ["Ge", 0.5, 0.25, 0.1801], ["Ge", 0.75, 0.0, 0.1801], ["Ge", 0.5, 0.75, 0.1801], ["Ge", 0.75, 0.5, 0.1801], ["Ge", 0.125, 0.125, 0.1351], ["Ge", 0.375, 0.375, 0.1351], ["Ge", 0.125, 0.625, 0.1351], ["Ge", 0.375, 0.875, 0.1351], ["Ge", 0.625, 0.125, 0.1351], ["Ge", 0.875, 0.375, 0.1351], ["Ge", 0.625, 0.625, 0.1351], ["Ge", 0.875, 0.875, 0.1351], ["Ge", 0.0053, 0.9931, 0.0902], ["Ge", 0.2493, 0.2561, 0.0899], ["Ge", 0.9946, 0.5038, 0.0856], ["Ge", 0.2495, 0.7541, 0.0912], ["Ge", 0.5017, 0.9951, 0.089], ["Ge", 0.747, 0.2546, 0.0903], ["Ge", 0.5026, 0.4965, 0.0912], ["Ge", 0.7568, 0.7463, 0.0854], ["Ge", 0.1286, 0.3816, 0.0408], ["Ge", 0.3773, 0.1291, 0.0482], ["Ge", 0.1348, 0.8765, 0.0425], ["Ge", 0.3732, 0.6241, 0.0503], ["Ge", 0.638, 0.3933, 0.0433], ["Ge", 0.8771, 0.1221, 0.0497], ["Ge", 0.6238, 0.8676, 0.0394], ["Ge", 0.8735, 0.6225, 0.0321], ["Ge", 0.0172, 0.2251, 0.005], ["Ge", 0.2403, 0.0312, 0.0012], ["Ge", 0.0343, 0.7431, 0.9929], ["Ge", 0.2433, 0.5317, 0.9983], ["Ge", 0.5195, 0.2424, 0.0078], ["Ge", 0.7396, 0.0233, 0.0007], ["Ge", 0.5027, 0.7188, 0.9998], ["Ge", 0.7204, 0.5253, 0.9774], ["O", 0.1932, 0.6042, 0.8748], ["O", 0.2705, 0.7993, 0.7994], ["Sc", 0.4288, 0.783, 0.765], ["O", 0.0776, 0.3845, 0.8929], ["Sc", 0.8408, 0.0349, 0.797], ["O", 0.7313, 0.693, 0.8333], ["O", 0.7069, 0.4866, 0.7503], ["Sc", 0.6412, 0.3512, 0.5323], ["O", 0.5542, 0.2755, 0.661], ["O", 0.0556, 0.1182, 0.8945], ["O", 0.5764, 0.5984, 0.9743], ["O", 0.7413, 0.3003, 0.5891], ["Sc", 0.3724, 0.9545, 0.6343], ["O", 0.9477, 0.9944, 0.6739], ["O", 0.5329, 0.5651, 0.6905], ["O", 0.16, 0.2206, 0.8229], ["O", 0.6261, 0.1826, 0.8934], ["O", 0.5173, 0.0376, 0.5993], ["Sc", 0.1441, 0.0718, 0.5602], ["O", 0.1495, 0.9637, 0.8279], ["Sc", 0.6275, 0.4141, 0.6982], ["Sc", 0.2939, 0.5862, 0.5974], ["O", 0.3271, 0.6293, 0.6583], ["O", 0.6021, 0.8044, 0.7414], ["O", 0.9577, 0.442, 0.7425], ["O", 0.0312, 0.4055, 0.6369], ["Sc", 0.4832, 0.431, 0.9223], ["Al", 0.1671, 0.0962, 0.8558], ["O", 0.7379, 0.0294, 0.7438], ["Sc", 0.7654, 0.5587, 0.8707], ["O", 0.1526, 0.6457, 0.9731], ["Sc", 0.3713, 0.5023, 0.7085], ["O", 0.7879, 0.9666, 0.5868], ["O", 0.09, 0.7973, 0.7257], ["O", 0.7257, 0.0717, 0.66], ["O", 0.3892, 0.3211, 0.88], ["O", 0.0963, 0.4829, 0.8176], ["Al", 0.1118, 0.8677, 0.7794], ["O", 0.5242, 0.9812, 0.9108], ["Sc", 0.3735, 0.8632, 0.5317], ["Al", 0.9909, 0.2605, 0.9039], ["O", 0.465, 0.5766, 0.5902], ["O", 0.859, 0.8112, 0.4934], ["O", 0.4414, 0.0166, 0.5002], ["Al", 0.309, 0.9222, 0.8351], ["O", 0.8289, 0.4281, 0.8233], ["Sc", 0.9541, 0.9736, 0.917], ["O", 0.9349, 0.2618, 0.9579], ["O", 0.3193, 0.0123, 0.9534], ["Sc", 0.565, 0.6284, 0.5422], ["O", 0.6684, 0.3888, 0.9502], ["O", 0.2943, 0.6347, 0.743], ["O", 0.3338, 0.5078, 0.9535], ["Sc", 0.5825, 0.0847, 0.7781], ["Al", 0.8265, 0.9665, 0.6409], ["O", 0.6899, 0.6593, 0.4933], ["Sc", 0.3167, 0.6609, 0.9122], ["O", 0.1644, 0.1358, 0.4632], ["O", 0.5075, 0.6417, 0.7935], ["Sc", 0.9151, 0.4649, 0.6818], ["Sc", 0.1413, 0.1697, 0.7593], ["Sc", 0.6812, 0.0053, 0.8867], ["O", 0.1697, 0.6027, 0.4725], ["O", 0.7911, 0.5828, 0.9327], ["O", 0.5216, 0.8533, 0.6475], ["Sc", 0.8588, 0.1373, 0.7063], ["O", 0.3211, 0.7928, 0.481], ["O", 0.6577, 0.7054, 0.6032], ["O", 0.3342, 0.8319, 0.8823], ["O", 0.8858, 0.5364, 0.5914], ["O", 0.3175, 0.0675, 0.8678], ["O", 0.645, 0.1493, 0.9884], ["Sc", 0.6269, 0.1857, 0.6164], ["O", 0.1179, 0.1306, 0.6182], ["Sc", 0.4386, 0.1581, 0.9051], ["Sc", 0.7477, 0.2358, 0.9405], ["O", 0.8831, 0.7561, 0.578], ["Sc", 0.4181, 0.1248, 0.5504], ["Sc", 0.0508, 0.4963, 0.5734], ["Al", 0.2385, 0.3495, 0.5254], ["Sc", 0.4814, 0.5036, 0.8284], ["Al", 0.1582, 0.7956, 0.5959], ["O", 0.302, 0.7603, 0.5773], ["O", 0.2298, 0.4382, 0.5713], ["O", 0.1987, 0.8675, 0.6451], ["Al", 0.0605, 0.5286, 0.8711], ["O", 0.0753, 0.1924, 0.6994], ["O", 0.6927, 0.5085, 0.5565], ["O", 0.1158, 0.1171, 0.9834], ["O", 0.2596, 0.2061, 0.543], ["O", 0.5303, 0.2479, 0.562], ["O", 0.8533, 0.6931, 0.7656], ["O", 0.1167, 0.6448, 0.5973], ["Al", 0.3984, 0.9039, 0.9255], ["O", 0.4412, 0.5727, 0.8846], ["O", 0.454, 0.2679, 0.9574], ["O", 0.6179, 0.4394, 0.8659], ["O", 0.6233, 0.1359, 0.4688], ["O", 0.8003, 0.3031, 0.7014], ["O", 0.3215, 0.4704, 0.8093], ["O", 0.3094, 0.0748, 0.674], ["Al", 0.7644, 0.4456, 0.601], ["Sc", 0.8955, 0.7739, 0.827], ["O", 0.5047, 0.0572, 0.7207], ["Sc", 0.9507, 0.5487, 0.7907], ["O", 0.78, 0.8361, 0.668], ["O", 0.8457, 0.2445, 0.885], ["O", 0.8641, 0.9301, 0.8661], ["Sc", 0.2172, 0.6252, 0.8047], ["O", 0.3033, 0.9943, 0.5731], ["O", 0.4756, 0.3735, 0.7321], ["Sc", 0.6207, 0.8821, 0.5912], ["Sc", 0.5132, 0.6678, 0.642], ["Sc", 0.6265, 0.9324, 0.6993], ["O", 0.3562, 0.8654, 0.7137], ["O", 0.9697, 0.5586, 0.5138], ["O", 0.29, 0.3589, 0.6777], ["Sc", 0.9184, 0.79, 0.7175], ["O", 0.3302, 0.3474, 0.4751], ["O", 0.315, 0.1724, 0.7504], ["O", 0.7945, 0.0295, 0.9449], ["O", 0.415, 0.7754, 0.9574], ["O", 0.9353, 0.6132, 0.8614], ["O", 0.0756, 0.9027, 0.5705], ["O", 0.0977, 0.3852, 0.5071], ["O", 0.9183, 0.1723, 0.768], ["O", 0.6754, 0.0154, 0.8257], ["O", 0.0597, 0.7181, 0.8034], ["O", 0.765, 0.3169, 0.4906], ["O", 0.5352, 0.8098, 0.5437], ["Sc", 0.1251, 0.0256, 0.6729], ["Sc", 0.708, 0.2986, 0.8483], ["O", 0.1729, 0.999, 0.7441], ["O", 0.7474, 0.498, 0.6528], ["O", 0.9281, 0.6448, 0.6804], ["Al", 0.3432, 0.0174, 0.7359], ["Sc", 0.8314, 0.6358, 0.5358], ["Sc", 0.8205, 0.6802, 0.6309], ["Sc", 0.1473, 0.285, 0.6507], ["Sc", 0.2353, 0.7479, 0.6957], ["Sc", 0.4112, 0.2375, 0.6993], ["O", 0.5109, 0.4783, 0.5047], ["O", 0.0021, 0.8369, 0.9495], ["O", 0.6726, 0.2381, 0.7914], ["O", 0.0037, 0.0382, 0.5109], ["Sc", 0.9127, 0.9024, 0.5442], ["O", 0.9464, 0.9056, 0.78], ["Sc", 0.6747, 0.6563, 0.7701], ["Sc", 0.2327, 0.367, 0.8469], ["Sc", 0.815, 0.3429, 0.7644], ["O", 0.4146, 0.9659, 0.7913]]}, "definitions": "The barrier for holes is the channel's valence edge less the insulator's, and that for electrons is the insulator's conduction edge less the channel's. By our own rule, the glass's valence edge passes over one filled level for every 20 anions, which in oxides usually puts it 0.2 to 0.7 eV under the highest, and with nitrogen can put it further. Its conduction edge passes over up to as many empty levels that are spread over fewer than ten atoms.", "run_times": ["r²SCAN and HSE06 on the channel's crystal in our DFT code (8 atoms): 44 s on 16 vCPUs (Intel Xeon).", "melt, quench and vibrations of the glass with PET-MAD, 6 runs (110 atoms): 2,242 to 2,596 s each on 4 vCPUs (AMD EPYC).", "r²SCAN relaxation of the glass in our DFT code, 6 runs (110 atoms): 73 to 520 s each on 16 vCPUs (AMD EPYC, Intel Xeon).", "levels of the glass in our DFT code, once with HSE06 and twice with dielectric-dependent PBE0, 6 runs (110 atoms): 226 to 497 s each on 16 vCPUs (AMD EPYC, Intel Xeon).", "melt and quench of the insulator on the channel with PET-MAD, 10 runs (239 atoms): 478 to 1,425 s each on 16 vCPUs (AMD EPYC, Intel Xeon).", "r²SCAN relaxation of the stack in our DFT code, 10 runs (239 atoms): 214 to 675 s each on 16 vCPUs (AMD EPYC, Intel Xeon)."]}